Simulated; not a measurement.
{"formula": "Cd5(AsO4)3Cl", "space_group": "P6_3/m", "property": "effective masses", "method": {"name": "r²SCAN without spin–orbit coupling or phonons, as the bare bands' conductivity masses, averaged over each edge's carriers at 300 K", "program": "The DFT code and BoltzTraP2 26.3.1", "known_error": "In our tests against HSE06 with spin–orbit coupling, r²SCAN's mean masses were 8% off for the electrons of 12 semiconductors and 13% off for the holes of nine, which were mostly too light."}, "notes": ["A carrier's mass is the harmonic mean over directions.", "The distance to the next band is the least at one k-point, among the states within 0.1 eV of the edge.", "Values are capped at 50 mₑ. A heavier mass is only rough, and the interpolation's noise can make it far too light.", "The remaining notes are on the crystal's structure and ground state.", "The gap of an oxide of Zn, Cd, In or tetravalent Sn in r²SCAN is often half the real one."], "structure": {"cell": {"a": 10.099, "c": 6.534}, "sites": [["Cd", "4f", "1/3", "2/3", 0.0025], ["Cd", "6h", 0.2744, 0.0337, 0.25], ["As", "6h", 0.4062, 0.3815, 0.25], ["O", "6h", 0.1599, 0.643, 0.25], ["O", "6h", 0.539, 0.1407, 0.25], ["O", "12i", 0.0825, 0.3443, 0.5463], ["Cl", "2a", 0, 0, 0.25]], "relaxed_in": "r²SCAN", "starting_structure": "a calculated one from the Materials Cloud three-dimensional crystals database, as copied in the data set Massive Atomic Diversity"}, "values": {"electron_mass_mₑ": 0.29, "electron_masses_by_direction_mₑ": {"in the ab plane": 0.29, "along c": 0.3}, "electron_density_of_states_mass_mₑ": 0.29, "effective_density_of_conduction_states_at_300_K_per_cm3": 3.8e+18, "conduction_bottom_at": "Γ", "distance_to_the_next_conduction_band_eV": 2.51, "hole_mass_mₑ": 1.4, "hole_masses_by_direction_mₑ": {"in the ab plane": "over 50", "along c": 0.48}, "hole_density_of_states_mass_mₑ": 5.6, "effective_density_of_valence_states_at_300_K_per_cm3": 3.4e+20, "valence_top_at": "Γ", "distance_to_the_next_valence_band_eV": 0.53}, "ground_state": {"method": "r²SCAN", "program": "dft", "energy_above_hull_meV_per_atom": 0, "magnetic_order": "none"}, "notes_on_the_results": {"notes": ["Holes, whose edge lies at Γ: 8600 mₑ in the ab plane and 0.48 along c, with a harmonic mean of 1.45. Their density-of-states mass, with all bands and valleys, is 5.65 mₑ. At the edge's own wavevector, the next band lies 0.60 eV lower. Among the states within 0.1 eV of the edge, that vertical distance falls to about 0.53 eV."]}, "run_times": {"this_property": ["r²SCAN single point with band energies, 5 runs (42 atoms, 36 k-points): from 15 s (bands at 16 k-points) to 2.4 min (bands at 320 k-points) on 16 vCPUs (AMD EPYC), summing to 6.7 min.", "BoltzTraP2, band interpolation and Boltzmann transport (42 atoms, 2 bands, 211 irreducible k-points): 2 s on 4 vCPUs (AMD EPYC).", "Together these used 1.8 vCPU-hours."]}}